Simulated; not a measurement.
{"formula": "Rb2Eu2BiSb", "space_group": "P4mm", "property": "band gap", "method": {"name": "HSE06, without phonons or spin–orbit coupling", "program": "our DFT code", "known_error": "In our tests on three rock-salt chalcogenides of divalent europium, HSE06's gap was 1 to 1.5 eV narrower than the measured one, and we have no test on its other compounds."}, "notes": ["The least direct gap is taken within one spin.", "With divalent europium this gap depends on the code: VASP's is usually about 0.3 eV narrower than our DFT code's.", "Spin–orbit coupling, which is left out, may narrow or close this gap.", "In our tests on 266 insulators with bismuth, it took 0.45 eV off the gap in the median, and up to 1.7.", "HSE06 with spin–orbit coupling isn't set up here for magnets.", "The remaining notes are on the crystal's structure and ground state.", "r²SCAN can make the volume of a compound of divalent Eu 5% too small.", "r²SCAN puts europium's filled 4f states too high, so the real gap may be much wider than r²SCAN's.", "The ground state's two gaps alone don't show whether spin–orbit coupling has inverted the bands.", "r²SCAN+rVV10 can choose the wrong magnetic order, or give one to a crystal that really has none."], "caution": "The crystal's structure or ground state is in some doubt; see the notes after the results.", "values": {"band_gap_eV": 1.47, "gap_type": "indirect", "valence_top_at": "M", "conduction_bottom_at": "Γ", "least_direct_gap_eV": 1.54, "least_direct_gap_at": "M", "band_gap_with_spin_orbit_eV": null}, "structure": {"cell": {"a": 5.506, "c": 8.667}, "sites": [["Rb", "1a", 0, 0, 0], ["Rb", "1b", 0.5, 0.5, 0.2634], ["Eu", "2c", 0.5, 0, 0.637], ["Bi", "1a", 0, 0, 0.4249], ["Sb", "1b", 0.5, 0.5, 0.8379]], "relaxed_in": "r²SCAN+rVV10", "starting_structure": "a calculated one from the Open Quantum Materials Database"}, "ground_state": {"method": "r²SCAN+rVV10", "program": "our DFT code", "energy_above_hull_meV_per_atom": 31, "band_gap_eV": 0.28, "band_gap_with_spin_orbit_eV": 0.07, "magnetic_order": "ferromagnetic", "kind_of_order_is_decided_in_this_method": false}, "notes_on_the_results": {"notes": ["Both edges belong to the majority spin.", "The remaining notes are on the crystal's structure and ground state.", "The magnetic order is undecided, since the lowest states are too close to rank with confidence.", "The gap depends on the order: in r²SCAN+rVV10 and on the same k-points, another state, with opposed spins and no net moment, has a gap that is 0.11 eV wider."]}, "run_times": {"this_property": ["Our DFT code, HSE06 single point with band energies (6 atoms, 32 k-points, bands at 2 k-points, spin-polarised): 50 s on 16 vCPUs (Intel Xeon)."]}}